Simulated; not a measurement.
{"formula": "Ag2InGaTe2Se2", "space_group": "C2", "property": "refractive index and optical absorption", "method": {"name": "r²SCAN+rVV10 by independent particles, moved to HSE06's gap, without excitons, local fields, phonons or spin–orbit coupling", "program": "dft", "known_error": "In our tests on 54 crystals with direct gaps over 1.2 eV, it missed the refractive index measured below the gap by 3% on average, while Abbe numbers were about a quarter too high, and absorption near the edge was often only half the measured."}, "notes": ["If p, d or f levels of Te form a band edge, spin–orbit coupling mixes them, which can shrink the spread between polarisations.", "The onsets share the error of HSE06's gap. In our tests on 80 compounds of Cu or Ag, HSE06 missed the measured gap by 0.35 eV on average, and was usually too narrow.", "The remaining notes are on the crystal's structure and ground state.", "r²SCAN+rVV10 puts Cu's and Ag's filled d levels too high, so such a compound's gap is typically 0.6 to 1.1 eV too narrow, and can close.", "With spin–orbit coupling a gap in r²SCAN+rVV10 is usually too narrow, so it needn't be nearer the real one than the gap without."], "caution": "Some of these results are doubtful; see the notes after them.", "structure": {"cell": {"a": 8.828, "b": 11.859, "c": 6.145, "beta": 134.27}, "sites": [["Ag", "2a", 0, 0, 0], ["Ag", "2b", 0, 0.7805, 0.5], ["In", "2a", 0, 0.5126, 0], ["Ga", "2b", 0, 0.2735, 0.5], ["Te", "4c", 0.2359, 0.148, 0.4862], ["Se", "4c", 0.2249, 0.3868, 0.9615]], "relaxed_in": "r²SCAN+rVV10", "starting_structure": "a calculated one from the Materials Project"}, "values": {"refractive_index_at_long_wavelengths": 2.88, "electronic_permittivity": 8.27, "refractive_index_at_589_nm": 3.23, "refractive_index_at_589_nm_by_polarisation": {"along b": 3.19, "at 20° from c": 3.25, "at 64° from a": 3.26}, "birefringence_at_long_wavelengths": 0.022, "birefringence_at_589_nm": 0.064, "abbe_number": null, "onset_of_direct_absorption_at_1_per_μm_eV": 1.21, "onset_above_band_gap_eV": 0.06, "onset_of_direct_absorption_at_10_per_μm_eV": 2.35, "direct_absorption_at_589_nm_per_μm": 7.1, "efficiency_of_an_ideal_solar_cell_0.5_μm_thick_by_direct_absorption_percent": 30.8}, "ground_state": {"method": "r²SCAN+rVV10", "program": "dft", "energy_above_hull_meV_per_atom": 23, "magnetic_order": "none"}, "notes_on_the_results": {"notes": ["Every transition is moved up by 0.50 eV, which makes the least direct gap 1.15 eV, as in HSE06. That is also its band gap.", "The transition across r²SCAN+rVV10's least direct gap, at Γ, is allowed: its Kane energy 2|p|²/m is 5.64 eV, as a mean over polarisations. That is summed over the 2 transitions within about 0.03 eV of the lowest.", "Some polarisation reaches 1 per μm at 1.17 eV, and at 1.33 eV all of them do, a spread of 0.16 eV. The first polarisation lies along b and the last nearly perpendicular to the bc plane, 90° apart.", "Up to 8 eV, the mean ε₂, smoothed, has peaks of 7.5 at 2.8 eV, 6.4 at 3.6 eV and 9.8 at 5.4 eV.", "Light of 589 nm lies above the direct gap, so the index there is the real part of a complex one, which we haven't tested and which can change fast with the wavelength. The mean index rises by 0.4726 from 656 to 486 nm, for an Abbe number of 4.7, which doesn't count, since the crystal absorbs at or near those wavelengths.", "Sunlight (AM1.5G) offers 42.5 mA/cm² above the band gap of 1.15 eV, of which a film 500 nm thick on a mirror, with no reflection at its front, absorbs 39.3. With only the radiative loss of a perfect absorber with that gap, a film's efficiency would be 30.8%.", "Spin–orbit coupling, which is left out, narrows the least direct gap by 0.19 eV, and may move the onsets by as much. The absorption at 589 nm could then be much stronger."]}, "run_times": {"this_property": ["HSE06 single point with band energies (8 atoms, 75 k-points, bands at 3 k-points): 2.1 min on 16 vCPUs (AMD EPYC).", "r²SCAN+rVV10 single point with independent-particle optics, 2 runs (8 atoms, 128 k-points): 48 s (1 k-point for the optics, 14 empty bands) and 19 min (42 empty bands) on 4 vCPUs (AMD EPYC).", "Together these used 1.9 vCPU-hours."]}}